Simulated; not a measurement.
{"subject": "a clean grain boundary", "material": "Nb (bcc)", "boundary": "Σ3 (77-2)/(1 1 10)[1-10] asymmetric tilt boundary", "method": "Plane-wave PAW DFT in our DFT code, at 0 K, without vibrations or spin–orbit coupling. The cell is a periodic bicrystal of 81 atoms, with two equivalent boundaries about 13 Å apart. r²SCAN relaxed its atoms (to 0.01 eV/Å, from a shaken start in place of the program's test for saddles) and its third vector, with the other two held at r²SCAN's bulk lattice. The boundary's energy is the bicrystal's excess over the perfect crystal, on the same k-points in the plane. The work of separation is the energy to part one boundary into two faces in the same repeat, so it has no plastic work and no larger reconstruction. The faces are as the cut leaves them, and may keep part of the boundary. r²SCAN relaxed the faces on a coarser mesh, and their energy is on the bicrystal's. The values in PBEsol and RPBE are single points on r²SCAN's structures, scaled evenly to each method's own bulk volume. The bicrystal's mesh has 60 k-points, a Gaussian smearing of 0.15 eV is extrapolated to none, and the smooth cutoff's middle is 450 eV in r²SCAN, 450 eV in PBEsol and 450 eV in RPBE. The search for lower electronic states was on for these energies.", "search": "Potentials only proposed the structures. 3,667 trials, many with annealing, varied the grains' slide and the boundary's number of atoms, in repeats of up to 2 coincidence cells. Most ran on the learned potential NEP89, and the learned potential PET-MAD ranked the best. The first two searches, which were independent, ended on the same energy. r²SCAN relaxed 3 candidates, and this is the lowest that ended soundly, or the simplest within 0.003 J/m² plus 0.7% of it. The cut is the weakest that the potential found among 75 flat and wavy ones, with the two weakest compared in r²SCAN.", "lab_check": "This sort missed its lab check, of clean boundaries in metals. The median of three of our higher-energy boundaries stood for a polycrystal. The energies were measured hot, and ours are at 0 K. Works of separation are unchecked.", "our_tests": "These are of samples from all our crystals. Of 62 boundaries searched again, about three times as long and from other seeds, 4 fell by 3 to 5% in energy and no other by over 1%. In 30, grains 1.7 times as thick changed the energy by 1.3% on average (at most 6.5%), and the excess volume by 0.03 Å (10% of its mean). Relaxing 13 again, with no symmetry and the program's own tolerances and test for saddles, left 12 within 0.5%, while one grain of the other transformed. On six, VASP's r²SCAN was within 3% of our DFT code's in the work of separation, and in the energy within 4%, or 0.003 J/m² for a twin of 0.02.", "geometry": {"disorientation_deg": 60.0, "lower_grain's_directions": {"x": "[1-10]", "y": "[-1-1-7]"}, "r²SCAN_lattice_constants_A": [3.303, 3.303, 3.303], "in_series": ["the misorientation of the (111) twin, on other planes through [1-10], at 46.7° (the plane's inclination to (111))"]}, "boundary_energy_J_m2": {"r²SCAN": 0.896, "PBEsol": 0.972, "RPBE": 0.867}, "work_of_separation_J_m2": {"r²SCAN": 4.02, "PBEsol": 4.22, "RPBE": 3.45}, "agreement": "The methods agree on the sign of the boundary's energy, and span 12% of r²SCAN's value. The methods agree on the sign of the work of separation, and span 19% of r²SCAN's value.", "r²SCAN_plain_faces": {"about": "r²SCAN relaxed the perfect crystal's slab, 14 Å thick or more and in its smallest repeat, at the flat cut on this plane that the potential found weakest. Where the grains' planes differ, it's the mean of their two slabs. The work to those faces is the work of that cleaving less the boundary's energy.", "work_of_cleaving_the_perfect_crystal_J_m2": 4.93, "work_of_separation_to_those_faces_J_m2": 4.03}, "r²SCAN_form": {"about": "A bond joins atoms within 3.99 Å. An atom is disturbed if its nearest shells, of twelve or more atoms, lie, as a root mean square, over a tenth of the shortest bond from their places in either grain. A hole's radius is the distance from its middle to the nearest nucleus. Counts are for one boundary.", "excess_volume_A3_per_A2": 0.11, "repeat_in_coincidence_cells": 1, "repeat's_area_A2": 55.1, "the_boundary's_plane_is": "no mirror or glide plane", "disturbed_atoms_per_nm2": 23.6, "net_bonds_missing_per_nm2": 0.0, "bonds_cut_in_separation_per_nm2": 56.3, "shortest_distances_A": {"bicrystal": {"Nb–Nb": 2.49}, "bulk": {"Nb–Nb": 2.86}}, "roomiest_hole's_radius_A": {"bicrystal": 2.06, "bulk": 1.85}}, "r²SCAN_sites": {"about": "The 12 most disturbed of the boundary's unlike sites, and then the bulk's.", "columns": ["element", "height_over_the_boundary_A", "in_each_repeat", "bonds", "shortest_bond_A", "mean_bond_A", "voronoi_volume_A3", "bader_charge_e"], "rows": [["Nb", 0.03, 1, 12, 2.5, 2.99, 17.1, -0.27], ["Nb", -0.97, 1, 12, 2.49, 2.96, 17.1, -0.26], ["Nb", 0.97, 1, 13, 2.49, 3.01, 17.2, -0.15], ["Nb", 0.07, 1, 14, 2.74, 3.08, 19.1, 0.13], ["Nb", 0.21, 1, 17, 2.81, 3.28, 20.1, 0.09], ["Nb", -0.93, 1, 14, 2.76, 3.05, 18.4, 0.07], ["Nb", 1.04, 1, 14, 2.76, 3.08, 19.1, 0.13], ["Nb", 1.94, 1, 13, 2.5, 3.0, 17.2, -0.11], ["Nb", -1.69, 1, 14, 2.53, 3.12, 17.8, -0.17], ["Nb", -1.14, 1, 15, 2.82, 3.18, 19.7, 0.07], ["Nb", 1.31, 1, 16, 2.79, 3.22, 19.6, 0.09], ["Nb", -2.7, 1, 14, 2.56, 3.1, 17.8, -0.14], ["Nb", "bulk", null, 14, 2.86, 3.05, 18.0, 0.0]]}, "r²SCAN_other_forms": [{"repeat_in_coincidence_cells": 1, "boundary_energy_J_m2": 0.907, "excess_volume_A3_per_A2": 0.12}, {"repeat_in_coincidence_cells": 2, "boundary_energy_J_m2": 0.92, "excess_volume_A3_per_A2": 0.12}], "r²SCAN_structure": {"about": "The relaxed bicrystal, in Cartesian Å. One boundary lies at z = 13.35, and the other at about 2.", "cell": [[4.672, 0.0, 0.0], [0.0, 11.796, 0.0], [-2.336, -1.952, 26.709]], "atoms": ["Nb 1.17 10.08 0.59", "Nb 3.50 7.86 0.86", "Nb 1.17 5.64 0.93", "Nb 3.50 3.04 1.69", "Nb 1.17 1.03 1.83", "Nb 3.50 10.91 1.86", "Nb 3.50 5.91 2.83", "Nb 1.17 4.07 2.87", "Nb 1.17 7.60 3.04", "Nb 3.50 9.07 3.59", "Nb 1.17 10.85 3.80", "Nb 3.50 0.71 4.21", "Nb 1.17 2.19 4.60", "Nb 3.50 3.92 4.86", "Nb 1.17 5.57 5.23", "Nb 3.50 7.13 5.49", "Nb 1.17 8.78 5.77", "Nb 3.50 10.40 6.15", "Nb 1.17 0.19 6.49", "Nb 3.50 1.84 6.82", "Nb 1.17 3.45 7.18", "Nb 3.50 5.07 7.48", "Nb 1.17 6.72 7.77", "Nb 3.50 8.34 8.07", "Nb 1.17 9.96 8.43", "Nb 3.50 -0.19 8.76", "Nb 1.17 1.40 9.11", "Nb 3.50 3.01 9.48", "Nb 1.17 4.66 9.77", "Nb 3.50 6.23 10.02", "Nb 1.17 7.88 10.39", "Nb 3.50 9.61 10.65", "Nb 1.17 -0.71 11.05", "Nb 3.50 0.95 11.45", "Nb 1.17 2.73 11.66", "Nb 3.50 4.20 12.21", "Nb 3.50 7.73 12.39", "Nb 1.17 5.88 12.43", "Nb 1.17 0.88 13.39", "Nb -1.17 10.77 13.42", "Nb 1.17 8.75 13.56", "Nb -1.17 6.16 14.32", "Nb 1.17 3.94 14.39", "Nb -1.17 1.72 14.66", "Nb 1.17 -0.74 15.29", "Nb -1.17 8.87 15.40", "Nb 1.17 6.55 15.74", "Nb -1.17 4.19 16.08", "Nb 1.17 1.94 16.35", "Nb -1.17 -0.38 16.76", "Nb 1.17 9.07 17.08", "Nb -1.17 6.79 17.37", "Nb 1.17 4.47 17.67", "Nb -1.17 2.16 18.01", "Nb 1.17 -0.13 18.39", "Nb -1.17 9.34 18.70", "Nb 1.17 7.00 19.02", "Nb -1.17 4.70 19.35", "Nb 1.17 2.42 19.65", "Nb -1.17 0.08 20.00", "Nb 1.17 9.54 20.36", "Nb -1.17 7.24 20.65", "Nb 1.17 4.92 20.98", "Nb -1.17 2.61 21.32", "Nb 1.17 0.30 21.61", "Nb -1.17 9.77 21.96", "Nb 1.17 7.43 22.31", "Nb -1.17 5.14 22.61", "Nb 1.17 2.85 22.94", "Nb -1.17 0.50 23.26", "Nb 1.17 9.98 23.58", "Nb -1.17 7.68 23.95", "Nb 1.17 5.38 24.29", "Nb -1.17 3.05 24.60", "Nb 1.17 0.78 24.88", "Nb -1.17 -1.57 25.21", "Nb 1.17 7.90 25.62", "Nb -1.17 5.65 25.89", "Nb 1.17 3.29 26.22", "Nb -1.17 0.98 26.57", "Nb 1.17 -1.21 26.67"]}, "notes_on_the_results": {"doubts": ["In r²SCAN the cleaved cell is spin-polarised."]}, "run_times": ["search for the boundary's low forms, on the learned potential NEP89 (in LAMMPS) and the learned potential PET-MAD, 2 runs: 336 to 835 s each on 16 vCPUs (Intel Xeon).", "r²SCAN relaxation of the bulk, in our DFT code (1 atoms): 16 s on 16 vCPUs (AMD EPYC).", "r²SCAN relaxation of one form of the boundary, with single points of it and of the perfect crystal, in our DFT code, 2 runs (81 atoms): 755 to 938 s each on 16 vCPUs (Intel Xeon).", "r²SCAN relaxation of one form of the boundary, with single points of it and of the perfect crystal, in our DFT code (160 atoms): 1,406 s on 32 vCPUs (Intel Xeon).", "r²SCAN single points of the bicrystal and the perfect crystal, in our DFT code, 3 runs (81 to 160 atoms): 89 to 137 s each on one H100.", "search for the weakest cut, on the learned potential PET-MAD (81 atoms): 46 s on 16 vCPUs (AMD EPYC).", "r²SCAN relaxation and single point of the cleaved cell, in our DFT code, 4 runs (43 to 81 atoms): 38 to 89 s each on one H100.", "PBEsol relaxation of the bulk, in our DFT code (1 atoms): 12 s on 16 vCPUs (AMD EPYC).", "PBEsol single points of the bicrystal and the perfect crystal, in our DFT code (81 atoms): 53 s on one H100.", "PBEsol single point of the cleaved cell, in our DFT code (81 atoms): 26 s on one H100.", "RPBE relaxation of the bulk, in our DFT code (1 atoms): 12 s on 16 vCPUs (AMD EPYC).", "RPBE single points of the bicrystal and the perfect crystal, in our DFT code (81 atoms): 74 s on one H100.", "RPBE single point of the cleaved cell, in our DFT code (81 atoms): 26 s on one H100.", "search for the perfect crystal's weakest flat cut, on the learned potential PET-MAD (43 atoms): 31 s on 8 vCPUs (Intel Xeon)."]}